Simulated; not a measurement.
{"material": "amorphous SiO₂/largely crystalline HfO₂ with an oxide layer of 75% Ge and 25% Dy", "family": "dipole layers between amorphous silica and largely crystalline hafnia", "design": {"dopant": "Dy", "codopant": "Ge", "share": 75}, "added_cations_1e14_per_cm2": {"Dy": 1.81, "Ge": 5.44}, "method": "Learned potentials made this structure. NEP89 quenched the two films, and PET-MAD relaxed them, and then, with every mass set to 25 u, melted the middle of the stack at 5000 K, held it at 3200 K for 4.5 ps, cooled it to 1400 K in 9 ps and then to 100 K, and relaxed it. r²SCAN in our DFT code at 500 eV (PAW, Γ point, dipole correction) then relaxed it for up to 12 steps, towards 0.12 eV/Å. Atoms tagged 0 stayed where the potentials put them, and those tagged 2 moved as one body. The undoped stacks' and crystalline oxides' values were calculated beforehand in our DFT code, with the same PAW files. A threshold shift is the vacuum step of a blank, which is the same stack with a layer of HfO₂, less this stack's. The learned potential is poor for open 4f shells, so it melted Y in place of Dy, and only the DFT relaxation tells the two apart. There Dy is trivalent, with its 4f electrons held in the core, so their levels are left out of the gap.", "check_against_measurements": "This method missed its check: for six elements, differences between mean shifts were 0.32 V off, where 0.25 was allowed and predicting no change gives 0.44. That supports a large change's direction, and not its size. The other quantities are unchecked. Measured with Dy alone, in other stacks: about −0.25 V from a 1 nm cap, of which an unknown share reached the interface (Van Elshocht et al., Journal of Vacuum Science and Technology B 27, 209, 2009). No measured shift was compared for Ge.", "limits": "There is no silicon channel, gate metal or fixed charge, and the layer was put at the interface by hand. The potentials have no explicit long-range electrostatics. PET-MAD's energies favour large dipoles more than r²SCAN's do, so it probably exaggerates differences between layers. The slab's free faces can set its gap. The melt's height is fixed by an assumed volume for each oxide, which the added thickness mostly repeats.", "note": "This is one small glass. Its step scatters from glass to glass by 0.6 to 1.2 V, depending on the layer, so only the mean of many is a prediction. A state's shares are as our DFT code divides it among the atoms, and another division would give other shares.", "caution": "Some of these results are doubtful; see the notes after them.", "zero_of_the_shifts": "The blank only adds HfO₂ to HfO₂, which should shift nothing, yet its vacuum step lies 0.26 ± 0.05 V from that of the stack with no layer, for an unknown cause. So the zero of these shifts is unsure by about that much, and those from the blank were mostly more negative than the measured ones. This layer's mean shift is negative from the blank and positive from the stack with no layer, so the calculation doesn't show which way it moves a threshold.", "threshold_shift_of_all_cells_V": {"mean": -0.14, "standard_error": 0.072, "cells": 127, "mean_from_the_stack_with_no_layer": 0.128}, "r2SCAN": {"vacuum_step_hafnia_less_silica_eV": 0.237, "slab_gap_eV": 3.077, "highest_filled_state_shares": {"O": 0.96, "Si": 0.0, "Hf": 0.04, "Dy": 0.0, "Ge": 0.0}, "lowest_empty_state_shares": {"O": 0.62, "Si": 0.08, "Hf": 0.08, "Dy": 0.01, "Ge": 0.21}, "threshold_shift_V": -1.625, "largest_force_left_eV_per_angstrom": 0.087, "dopants": {"Dy": {"effective_coordination_number": 4.97, "oxygen_bond_angstrom": 2.256, "share_of_its_oxygens_on_Si": 0.17, "share_of_its_oxygens_on_Hf": 0.67}, "Ge": {"effective_coordination_number": 3.99, "oxygen_bond_angstrom": 1.764, "share_of_its_oxygens_on_Si": 0.33, "share_of_its_oxygens_on_Hf": 0.43}}, "Si_O_Si_bridges": 44, "oxygens_on_one_Si": 8, "O_O_bonds": 0}, "structure_from_the_learned_potentials": {"cell_angstrom": [10.5, 10.5, 29.0], "elements": "O O O Si O O Si Si O O O O O O Si O O Si Si O O O Si O O Si Si Si Si O O O Si Si O O O O O O O O O Si O Si O O O O O O Si Si Si O Si O Si O Si O O Si O Si Si O O O O O O O Hf O O O Hf O O O Hf O O O O Hf Hf Hf O Hf Hf Hf O Hf Hf O Hf O Hf Hf O O O Hf Hf O O O O O Hf O O O Hf O O O Hf Hf O Hf O Hf Hf O O O O O O O O O Hf O O O O O O O Dy Ge O O Ge O O O Ge O O Ge O O O Ge O O O Dy O O Ge", "tags": "00101011101100111000011000001111010101111000110011001100011111110000110021212221121112122211212111211121221221111212221222212111111222112222121211111111111111111111111", "positions_angstrom": [[1.993, 1.491, 8.77], [4.124, 2.274, 7.373], [1.737, 10.12, 11.571], [9.264, 4.665, 5.849], [8.607, 8.84, 9.97], [5.684, 2.677, 5.342], [4.725, 9.737, 9.372], [3.685, 4.394, 11.029], [8.052, 0.724, 10.32], [8.797, 4.752, 7.404], [6.935, 8.37, 12.121], [0.677, 5.983, 9.887], [2.145, 7.383, 7.833], [10.11, 0.345, 8.526], [6.297, 5.358, 10.239], [1.017, 2.198, 11.782], [3.5, 3.365, 9.771], [0.971, 0.713, 7.763], [4.201, 2.12, 5.768], [4.209, 0.537, 5.405], [8.827, 8.846, 5.859], [3.5, 1.34, 12.503], [8.695, 10.259, 9.14], [0.707, 1.694, 6.48], [6.186, 9.282, 5.838], [2.077, 8.446, 6.601], [9.853, 7.606, 6.168], [4.667, 9.713, 6.226], [4.804, 0.518, 11.935], [2.592, 5.593, 14.414], [6.991, 4.413, 11.407], [6.532, 4.607, 8.837], [0.854, 7.152, 8.798], [8.427, 3.741, 11.21], [7.365, 2.613, 7.473], [2.307, 7.439, 11.493], [4.688, 10.034, 7.815], [3.37, 9.009, 9.778], [0.372, 6.34, 12.72], [0.829, 8.517, 9.722], [4.646, 9.517, 12.542], [10.065, 7.369, 7.795], [2.804, 2.816, 5.194], [7.881, 3.848, 8.39], [4.793, 0.561, 10.314], [7.83, 0.848, 11.939], [1.689, 9.894, 7.205], [1.978, 3.761, 7.471], [9.773, 4.355, 11.851], [7.253, 6.633, 10.21], [3.549, 8.567, 5.925], [7.71, 10.076, 7.862], [2.078, 8.826, 10.685], [1.301, 6.159, 11.402], [2.926, 2.761, 8.34], [8.186, 3.61, 5.176], [1.425, 3.113, 6.086], [5.973, 8.794, 9.715], [5.657, 8.379, 13.163], [8.58, 10.435, 12.962], [7.224, 8.203, 10.53], [8.537, 2.376, 12.186], [6.258, 1.128, 12.341], [1.907, 0.958, 12.421], [9.304, 6.249, 5.432], [7.235, 2.443, 5.85], [7.643, 9.903, 6.251], [7.726, 0.898, 5.56], [8.716, 3.384, 9.678], [2.215, 4.848, 11.494], [0.268, 4.088, 5.516], [0.856, 7.983, 5.617], [8.412, 4.794, 23.772], [9.692, 8.064, 20.059], [1.868, 3.041, 23.396], [8.619, 2.125, 17.972], [8.41, 1.294, 23.767], [0.396, 10.042, 22.01], [9.783, 8.291, 22.297], [0.291, 1.151, 16.507], [4.584, 8.292, 20.23], [0.394, 3.043, 22.008], [5.438, 8.403, 16.854], [7.157, 7.068, 16.716], [7.305, 4.994, 18.835], [3.119, 10.049, 21.812], [2.14, 8.176, 19.973], [1.868, 10.042, 23.398], [1.869, 6.54, 23.391], [7.119, 6.542, 23.399], [1.148, 0.848, 13.841], [4.154, 2.923, 19.237], [4.534, 8.294, 22.294], [0.507, 1.729, 18.532], [3.163, 8.294, 23.764], [6.766, 1.346, 17.432], [8.58, 6.406, 19.683], [2.936, 0.045, 15.621], [7.115, 3.041, 23.396], [6.577, 3.255, 16.483], [8.21, 3.114, 19.732], [9.013, 3.055, 16.109], [0.72, 1.293, 23.824], [4.728, 1.657, 17.34], [3.163, 4.791, 23.762], [9.782, 1.292, 22.296], [0.729, 8.025, 18.654], [5.971, 8.296, 23.824], [5.644, 3.041, 22.006], [4.946, 6.923, 13.073], [9.751, 1.753, 20.107], [10.211, 3.134, 14.448], [4.554, 3.017, 15.937], [3.121, 6.544, 21.808], [1.205, 8.657, 16.875], [5.647, 6.544, 22.01], [4.53, 1.291, 22.296], [0.722, 4.795, 23.822], [9.515, 4.779, 20.151], [8.37, 10.042, 21.813], [7.118, 10.042, 23.396], [9.78, 4.792, 22.297], [8.413, 8.292, 23.77], [6.293, 5.297, 17.107], [0.722, 8.289, 23.822], [3.597, 6.654, 19.607], [3.265, 9.9, 19.644], [2.207, 2.828, 18.656], [2.558, 2.781, 15.551], [6.844, 9.899, 17.067], [4.134, 9.407, 17.936], [8.369, 6.542, 21.814], [0.397, 6.541, 22.002], [5.97, 4.792, 23.821], [8.289, 4.992, 16.027], [0.003, 3.591, 17.378], [4.534, 4.792, 22.292], [5.968, 1.291, 23.822], [3.116, 3.038, 21.809], [3.161, 1.294, 23.772], [4.187, 4.225, 17.415], [8.366, 3.046, 21.812], [4.162, 1.167, 20.142], [5.649, 10.043, 22.003], [8.139, 9.764, 14.983], [1.123, 6.669, 14.263], [9.595, 6.761, 17.904], [6.168, 8.816, 14.63], [2.469, 8.85, 15.713], [5.017, 6.684, 18.012], [4.325, 4.143, 12.548], [1.391, 10.476, 18.951], [1.67, 1.244, 15.466], [1.632, 8.325, 14.235], [4.301, 4.77, 20.108], [4.234, 5.493, 13.744], [3.889, 7.873, 15.696], [1.937, 6.283, 18.406], [9.244, 7.937, 15.146], [9.048, 6.603, 16.198], [6.388, 2.41, 19.253], [0.329, 5.925, 15.642], [5.173, 4.872, 15.078], [1.776, 4.652, 16.969], [7.96, 1.362, 15.643], [4.718, 5.538, 10.461], [10.305, 2.941, 12.778]]}, "structure_after_r2SCAN": {"cell_angstrom": [10.5, 10.5, 29.0], "elements": "O O O Si O O Si Si O O O O O O Si O O Si Si O O O Si O O Si Si Si Si O O O Si Si O O O O O O O O O Si O Si O O O O O O Si Si Si O Si O Si O Si O O Si O Si Si O O O O O O O Hf O O O Hf O O O Hf O O O O Hf Hf Hf O Hf Hf Hf O Hf Hf O Hf O Hf Hf O O O Hf Hf O O O O O Hf O O O Hf O O O Hf Hf O Hf O Hf Hf O O O O O O O O O Hf O O O O O O O Dy Ge O O Ge O O O Ge O O Ge O O O Ge O O O Dy O O Ge", "tags": "00101011101100111000011000001111010101111000110011001100011111110000110021212221121112122211212111211121221221111212221222212111111222112222121211111111111111111111111", "positions_angstrom": [[1.993, 1.491, 8.77], [4.124, 2.274, 7.373], [1.885, 10.054, 11.566], [9.264, 4.665, 5.849], [8.697, 8.786, 9.859], [5.684, 2.677, 5.342], [4.843, 9.64, 9.352], [3.798, 4.359, 10.994], [8.118, 0.67, 10.333], [8.797, 4.752, 7.404], [7.128, 8.377, 12.003], [0.699, 5.992, 9.903], [2.145, 7.383, 7.833], [10.11, 0.345, 8.526], [6.387, 5.318, 10.278], [1.214, 2.1, 11.742], [3.587, 3.344, 9.726], [0.971, 0.713, 7.763], [4.201, 2.12, 5.768], [4.209, 0.537, 5.405], [8.827, 8.846, 5.859], [3.723, 1.254, 12.425], [8.719, 10.242, 9.124], [0.707, 1.694, 6.48], [6.186, 9.282, 5.838], [2.077, 8.446, 6.601], [9.853, 7.606, 6.168], [4.667, 9.713, 6.226], [5.032, 0.397, 11.968], [2.981, 5.494, 14.401], [7.114, 4.367, 11.424], [6.539, 4.575, 8.858], [0.854, 7.152, 8.798], [8.551, 3.697, 11.196], [7.365, 2.613, 7.473], [2.398, 7.37, 11.434], [4.688, 10.034, 7.815], [3.477, 8.95, 9.774], [0.617, 6.213, 12.815], [0.899, 8.52, 9.713], [4.884, 9.421, 12.64], [10.065, 7.369, 7.795], [2.804, 2.816, 5.194], [7.881, 3.848, 8.39], [5.052, 0.404, 10.343], [8.025, 0.793, 11.964], [1.689, 9.894, 7.205], [1.978, 3.761, 7.471], [9.934, 4.322, 11.757], [7.406, 6.544, 10.194], [3.549, 8.567, 5.925], [7.71, 10.076, 7.862], [2.174, 8.77, 10.664], [1.399, 6.091, 11.402], [2.926, 2.761, 8.34], [8.186, 3.61, 5.176], [1.425, 3.113, 6.086], [6.06, 8.617, 9.576], [5.957, 8.276, 13.156], [8.859, 10.364, 12.9], [7.338, 8.126, 10.428], [8.728, 2.335, 12.164], [6.462, 1.048, 12.408], [2.131, 0.89, 12.397], [9.304, 6.249, 5.432], [7.235, 2.443, 5.85], [7.643, 9.903, 6.251], [7.726, 0.898, 5.56], [8.753, 3.354, 9.644], [2.312, 4.779, 11.42], [0.268, 4.088, 5.516], [0.856, 7.983, 5.617], [9.254, 4.581, 23.735], [10.504, 7.839, 20.07], [2.71, 2.828, 23.359], [9.296, 1.952, 17.964], [9.252, 1.082, 23.731], [1.239, 9.83, 21.974], [10.625, 8.079, 22.261], [0.971, 1.006, 16.514], [5.352, 8.088, 20.176], [1.237, 2.831, 21.972], [6.026, 8.209, 16.769], [7.752, 6.893, 16.617], [7.996, 4.863, 18.86], [3.962, 9.836, 21.776], [2.892, 8.007, 19.942], [2.711, 9.83, 23.362], [2.711, 6.328, 23.355], [7.962, 6.329, 23.363], [1.525, 0.779, 13.874], [4.862, 2.751, 19.25], [5.377, 8.081, 22.258], [1.263, 1.566, 18.506], [4.005, 8.081, 23.728], [7.439, 1.151, 17.405], [9.327, 6.219, 19.689], [3.546, -0.114, 15.443], [7.958, 2.829, 23.36], [7.237, 3.063, 16.401], [8.941, 2.926, 19.723], [9.643, 2.892, 16.122], [1.562, 1.08, 23.788], [5.413, 1.444, 17.295], [4.005, 4.579, 23.726], [10.625, 1.08, 22.26], [1.469, 7.842, 18.629], [6.814, 8.083, 23.788], [6.487, 2.828, 21.97], [5.32, 6.785, 13.025], [10.504, 1.558, 20.063], [10.622, 3.13, 14.345], [5.211, 2.828, 15.92], [3.963, 6.331, 21.772], [1.831, 8.528, 16.831], [6.489, 6.331, 21.973], [5.372, 1.079, 22.26], [1.564, 4.582, 23.785], [10.265, 4.573, 20.094], [9.213, 9.83, 21.777], [7.96, 9.83, 23.36], [10.623, 4.58, 22.26], [9.255, 8.079, 23.733], [6.964, 5.093, 17.161], [1.564, 8.077, 23.786], [4.315, 6.471, 19.59], [4.018, 9.725, 19.622], [2.927, 2.695, 18.629], [3.201, 2.626, 15.51], [7.464, 9.698, 16.967], [4.784, 9.233, 17.87], [9.211, 6.33, 21.777], [1.239, 6.329, 21.966], [6.813, 4.579, 23.785], [8.901, 4.821, 16.106], [0.689, 3.439, 17.314], [5.376, 4.579, 22.256], [6.811, 1.079, 23.786], [3.958, 2.825, 21.773], [4.004, 1.081, 23.736], [4.918, 4.039, 17.405], [9.209, 2.833, 21.776], [4.962, 0.968, 20.103], [6.491, 9.831, 21.967], [8.669, 9.564, 14.925], [1.493, 6.596, 14.29], [10.186, 6.721, 17.883], [6.648, 8.673, 14.56], [3.044, 8.704, 15.621], [5.655, 6.509, 17.943], [4.485, 4.055, 12.454], [2.169, 10.341, 18.932], [2.293, 1.105, 15.414], [2.144, 8.201, 14.171], [5.086, 4.596, 20.078], [4.602, 5.344, 13.721], [4.434, 7.689, 15.63], [2.626, 6.106, 18.38], [9.841, 7.726, 15.029], [9.624, 6.465, 16.199], [7.095, 2.274, 19.203], [0.872, 5.789, 15.716], [5.635, 4.642, 14.931], [2.44, 4.52, 16.894], [8.635, 1.154, 15.643], [4.808, 5.543, 10.454], [10.538, 2.94, 12.685]]}, "notes_on_the_results": {"known_limit": "Where our DFT code holds a lanthanide's 4f shell in the core, it uses pslibrary's PAW files with an added f projector. That projector was set by agreement with VASP, so a repeat in VASP isn't wholly independent. "}, "run_times": ["melt and quench of 2 cells with the learned potential PET-MAD, 64 runs (167 atoms): 2,056 to 4,812 s each on 4 vCPUs (AMD EPYC, Intel Xeon).", "r²SCAN relaxation in our DFT code, 127 runs (167 atoms): 103 to 2,742 s each on 16 vCPUs (AMD EPYC, Intel Xeon).", "HSE06 single point in our DFT code, 4 runs (167 atoms): 572 to 2,752 s each on 16 vCPUs (AMD EPYC, Intel Xeon)."]}